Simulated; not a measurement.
{"reaction": "Zr(CF3)(OMe)3 → Zr(OMe)3 + CF3", "what": "Loss of CF3 from trimethoxo(trifluoromethyl)zirconium as a radical, in the gas", "ligands": {"CF3": "trifluoromethyl", "OMe": "methoxo"}, "about": "Each species is calculated as one uncharged molecule in vacuum, in its lowest form found, whatever its form in a real solid, liquid or vapour. Molecules are chosen to fill series, and some have never been made.", "series": ["Loss of CF3 from M(CF3)(OMe)3 as a radical, in the gas", "Loss of X from Zr(OMe)3X as a radical, in the gas", "Loss of CF3 from Zr(CF3)Z3 as a radical, in the gas"], "method": {"program": "The DFT code, in Gaussian basis sets, with all electrons and scalar relativity (X2C).", "structures": "Shapes, conformers and spins were searched with the learned potential OrbMol-v2. The lowest few of each spin were then relaxed in PBE0-D3(BJ), which also gave the harmonic vibrations. That used x2c-TZVPPall on C and H, and the energies' basis on other atoms.", "energies": "Single points on those structures, each with a search for lower electronic states, in x2c-TZVPPall (quadruple zeta from K on) with added diffuse functions, and with no counterpoise correction. Open shells are unrestricted, and so is a singlet where that lowers it. Each species has the spin that is lowest in ωB97M-V, which is the main method. ωB97M(2) is a double hybrid. Its second-order term can fail badly for a partly filled d shell, above all in the first row.", "CCSD(T)": "On restricted Hartree–Fock orbitals, in x2c-TZVPPall, plus MP2's change on going to x2c-QZVPPall with added diffuse functions. Hf to Hg instead have cc-pwCVTZ-PP and cc-pwCVQZ-PP, with core potentials. The valence is correlated, with any shells just under it, and the rest is frozen. It isn't extrapolated to a complete basis.", "thermal_terms": "An ideal gas at 1 bar, of rigid rotors with PBE0-D3(BJ)'s unscaled harmonic vibrations. The entropy of modes under about 100 cm⁻¹ is damped by Grimme's formula. Only one conformer counts, so entropies and free energies of floppy molecules are rough. All the methods share these terms, and the spin–orbit shift.", "charges_and_bond_orders": "Intrinsic charges and spin populations come from the DFT code's own form of intrinsic atomic orbitals, and bond orders are Wiberg–Mayer indices in similar orbitals.", "spin_orbit_coupling": "Its shift is that of self-consistent two-component PBE0, in a triple-zeta basis with spin–orbit core potentials on heavy atoms. A light degenerate radical has its first-order lowering instead, and a free F, Cl or Br atom has its hydride's shift plus that lowering (an atom's from the DFT code's built-in PBE atom)."}, "check_against_measurements": "This reaction counts as unchecked, as the check had too few cases like it. On 30 measured transition metals' bond enthalpies (nearly all to F, Cl or methyl, and none of them to Zr or Hf), ωB97M-V is off by a mean of 18 kJ/mol (4.8%), and passes the marks that were set beforehand.", "check_of_the_search": "Of 139 random reactions that were searched again, with 2.5 times the effort and other random starts, 0 of 263 species and 2 of 32 saddles came out over 4 kJ/mol lower. The largest fall in a barrier was 41 kJ/mol (13%). The reaction enthalpies moved by a mean of 0.1 kJ/mol (0.04%). That leaves out 1 whose repeat hadn't ended.", "products_less_reactants": {"enthalpy_at_298_K_kJ_per_mol": {"ωB97M-V": 320.2, "PBE0-D3(BJ)": 295.2, "r²SCAN-D4": 290.0, "ωB97M(2)": 313.5, "CCSD(T)": 312.8}, "agreement": "The 5 values agree on its sign. They span 30 kJ/mol, or 9% of ωB97M-V's.", "its_parts_kJ_per_mol": {"ωB97M-V electronic energy": 324.5, "spin–orbit shift": 0.0, "PBE0-D3(BJ) zero-point energy": -3.3, "heating to 298 K": -1.0}, "PBE0-D3(BJ)_entropy_at_298_K_J_per_mol_K": 181, "ωB97M-V_Gibbs_energy_at_1_bar_kJ_per_mol": {"298 K": 266, "500 K": 227, "700 K": 188}, "D3(BJ)_dispersion's_part_of_PBE0's_value_kJ_per_mol": 8.4}, "the_broken_bond_in_PBE0-D3(BJ)": {"ligand": "CF3", "distances_Å": {"Zr–C": 2.334}, "bond_order": 0.67, "relaxed_force_constant_N_per_m": 155, "ligand's_intrinsic_charge_e": -0.48, "ligand's_Bader_charge_e": -0.67, "electronic_energy_to_part_the_unrelaxed_fragments_kJ_per_mol": 348, "their_relaxation_afterwards_kJ_per_mol": {"the rest": -13, "the ligand": -36}}, "ceilings_on_the_rate": {"method": "A rough ceiling, as no path was searched: the equilibrium constant, times the rate at which the two products would rejoin if every collision of hard spheres 5 Å across did so, and at most kT/h. A barrier to rejoining, a change of spin or the need to line up makes the real rate lower, perhaps by powers of ten. It's the forward rate alone, in the high-pressure limit, so a small molecule at a reactor's pressure can be far slower, and a surface far faster. The rates aren't checked against measurements, and an error of 10 kJ/mol changes one 8-fold at 300 °C. The methods share their entropies, whose error can be tenfold too, and isn't in the spread.", "200 °C": {"log10_of_the_rate_per_s": {"ωB97M-V": -15.9, "PBE0-D3(BJ)": -13.1, "r²SCAN-D4": -12.6, "ωB97M(2)": -15.2, "CCSD(T)": -15.1}, "spread_across_methods_in_powers_of_ten": 3.3, "in_ωB97M-V": {"set_by": "the products' parting", "ΔH_kJ_per_mol": 317, "log10_of_the_prefactor_of_exp(−ΔH/RT)_per_s": 19.1}}, "300 °C": {"log10_of_the_rate_per_s": {"ωB97M-V": -9.7, "PBE0-D3(BJ)": -7.4, "r²SCAN-D4": -7.0, "ωB97M(2)": -9.1, "CCSD(T)": -9.0}, "spread_across_methods_in_powers_of_ten": 2.8, "in_ωB97M-V": {"set_by": "the products' parting", "ΔH_kJ_per_mol": 316, "log10_of_the_prefactor_of_exp(−ΔH/RT)_per_s": 19.0}}, "400 °C": {"log10_of_the_rate_per_s": {"ωB97M-V": -5.4, "PBE0-D3(BJ)": -3.4, "r²SCAN-D4": -3.0, "ωB97M(2)": -4.8, "CCSD(T)": -4.8}, "spread_across_methods_in_powers_of_ten": 2.3, "in_ωB97M-V": {"set_by": "the products' parting", "ΔH_kJ_per_mol": 314, "log10_of_the_prefactor_of_exp(−ΔH/RT)_per_s": 19.0}}}, "species": [{"species": "Zr(CF3)(OMe)3", "name": "trimethoxo(trifluoromethyl)zirconium", "formula": "C4H9F3O3Zr", "spin": "singlet", "starts_relaxed": {"by the learned potential": 32, "by DFT, until clearly higher": 1}, "in_PBE0-D3(BJ)": {"bonds_to_the_centre": [{"ligand": "CF3", "count": 1, "distances_Å": {"Zr–C": 2.334}, "bond_order": 0.67, "relaxed_force_constant_N_per_m": 155, "ligand's_intrinsic_charge_e": -0.48}, {"ligand": "OMe", "count": 3, "distances_Å": {"Zr–O": 1.906}, "bond_order": 1.03, "relaxed_force_constant_N_per_m": 402, "ligand's_intrinsic_charge_e": -0.35}], "angles_degrees": {"C–Zr–O": [105], "O–Zr–O": [114]}, "centre's_charge_e": {"intrinsic": 1.52, "Bader": 2.54}, "dipole_moment_D": 5.26, "highest_filled_level_eV": -7.62, "orbital_gap_eV": 7.07, "zero_point_energy_kJ_per_mol": 360.2, "entropy_at_298_K_J_per_mol_K": 554, "strongest_harmonic_infrared_bands_[cm⁻¹,km/mol]": [[543, 230], [1040, 456], [1169, 278], [1202, 1341], [3020, 282]], "atoms_Å": "Zr 0.000 0.000 0.000; F -1.869 2.153 1.301; C -1.716 0.801 1.364; F -2.937 0.285 1.054; F -1.529 0.521 2.683; C 2.790 1.435 1.004; O 1.574 0.868 0.634; H 2.641 2.129 1.835; H 3.496 0.662 1.321; H 3.229 1.987 0.167; C -0.750 0.837 -3.096; O -0.499 0.516 -1.766; H 0.022 1.508 -3.484; H -0.771 -0.066 -3.714; H -1.718 1.337 -3.183; C 0.102 -3.269 0.389; O 0.000 -1.886 0.276; H -0.071 -3.749 -0.578; H 1.095 -3.555 0.748; H -0.642 -3.642 1.098"}}, {"species": "Zr(OMe)3", "name": "trimethoxozirconium", "formula": "C3H9O3Zr", "spin": "doublet", "⟨S²⟩_in_ωB97M-V": 0.751, "starts_relaxed": {"by the learned potential": 32, "by DFT, until clearly higher": 1}, "in_PBE0-D3(BJ)": {"bonds_to_the_centre": [{"ligand": "OMe", "count": 3, "distances_Å": {"Zr–O": 1.922}, "bond_order": 0.99, "relaxed_force_constant_N_per_m": 376, "ligand's_intrinsic_charge_e": -0.39}], "angles_degrees": {"O–Zr–O": [120]}, "centre's_charge_e": {"intrinsic": 1.18, "Bader": 2.04}, "centre's_intrinsic_spin_population": 1.05, "dipole_moment_D": 0.02, "highest_filled_level_eV": -4.37, "orbital_gap_eV": 3.2, "zero_point_energy_kJ_per_mol": 324.6, "entropy_at_298_K_J_per_mol_K": 470, "strongest_harmonic_infrared_bands_[cm⁻¹,km/mol]": [[526, 232], [1181, 38], [1207, 1422], [3007, 354], [3076, 207]], "atoms_Å": "Zr 0.000 0.000 0.000; C -3.122 -0.926 0.592; O -1.811 -0.550 0.332; H -3.511 -0.404 1.472; H -3.182 -2.003 0.779; H -3.768 -0.691 -0.260; C 1.461 -0.836 -2.849; O 0.862 -0.477 -1.650; H 1.580 0.039 -3.496; H 0.855 -1.576 -3.383; H 2.452 -1.267 -2.674; C 1.647 1.797 2.238; O 0.945 1.039 1.312; H 1.871 1.204 3.130; H 1.061 2.669 2.547; H 2.593 2.152 1.817"}}, {"species": "CF3", "name": "trifluoromethyl radical", "formula": "CF3", "smiles": "F[C](F)F", "spin": "doublet", "⟨S²⟩_in_ωB97M-V": 0.752}], "run_times": ["search over shapes, conformers and spins, with the learned potential OrbMol-v2, 3 runs (4 to 20 atoms): 13 to 111 s each on 4 vCPUs (AMD EPYC).", "PBE0-D3(BJ) relaxations and vibrations, in the DFT code, 2 runs (16 to 20 atoms): 295 to 370 s each on 8 vCPUs (AMD EPYC).", "single points in four functionals, with PBE0's charges and bond orders, in the DFT code, 2 runs (16 to 20 atoms): 196 to 240 s each on 8 vCPUs (AMD EPYC, Intel Xeon).", "PBE0-D3(BJ) relaxations and vibrations, in the DFT code (4 atoms): 25 s on 4 vCPUs (AMD EPYC).", "single points in four functionals, with PBE0's charges and bond orders, in the DFT code (4 atoms): 10 s on 4 vCPUs (AMD EPYC).", "PBE0 single points without and with spin–orbit coupling, in the DFT code (20 atoms): 26 s on 8 vCPUs (AMD EPYC).", "CCSD(T) in a triple-zeta basis, and MP2 in a quadruple-zeta one, in the DFT code (20 atoms): 26 s on one H200.", "PBE0 single points without and with spin–orbit coupling, in the DFT code, 2 runs (4 to 16 atoms): 5 to 193 s each on 4 vCPUs (AMD EPYC).", "CCSD(T) in a triple-zeta basis, and MP2 in a quadruple-zeta one, in the DFT code, in which at least one calculation stopped for want of memory (16 atoms): 143 s on 16 vCPUs (AMD EPYC).", "CCSD(T) in a triple-zeta basis, and MP2 in a quadruple-zeta one, in the DFT code (16 atoms): 980 s on 32 vCPUs (AMD EPYC).", "CCSD(T) in a triple-zeta basis, and MP2 in a quadruple-zeta one, in the DFT code (4 atoms): 17 s on 4 vCPUs (AMD EPYC).", "PBE0-D3(BJ) single points of the two unrelaxed fragments, in the DFT code (16 atoms): 15 s on 8 vCPUs (AMD EPYC)."]}